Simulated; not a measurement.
{"formula": "Mn5SiB2", "space_group": "I4/mcm", "property": "magnetic ground state among collinear orders", "method": {"name": "r²SCAN", "program": "dft", "known_error": "On metals of V to Ni other than oxides and halides in our tests, it told rightly whether a magnet has a net moment or is an antiferromagnet in 82 of 96, made strong magnets' net moments 14% too large on average, and gave moments to 13 of 22 that have no magnetic order."}, "notes": ["The moments are spins alone, and a site's is that within a sphere whose radius is about 0.4 of its atom's shortest bond.", "A label such as Mn1 counts that element's sites, in the structure's order.", "The polarisation is averaged over about 0.1 eV.", "Moments that are too large can reverse the polarisation's sign, as they do in iron.", "In our tests r²SCAN made most magnetic metals' net moments too large, a few by over half. A weak moment can be several times too large, and even a large one may not be real."], "caution": "Some of these results are doubtful; see the notes after them.", "structure": {"cell": {"a": 5.584, "c": 10.397}, "sites": [["Mn", "4c", 0, 0, 0], ["Mn", "16l", 0.1698, 0.6698, 0.1364], ["Si", "4a", 0, 0, 0.25], ["B", "8h", 0.3816, 0.8816, 0]], "relaxed_in": "r²SCAN", "starting_structure": "a calculated one from the Materials Project"}, "values": {"magnetic_order": "ferromagnetic", "kind_of_order_is_decided_in_this_method": true, "net_moment_μB_per_formula_unit": 9.68, "magnetisation_T": 1.39, "site_moments_μB": {"Mn1": 0.47, "Mn2": 2.39, "Si": -0.16, "B": -0.16}, "spin_polarisation_at_fermi_level_percent": 45, "list_of_orders": [{"order": "parallel spins", "energy_meV_per_magnetic_atom": 0}, {"order": "spins opposed in half of the Mn1–Mn2 pairs at 2.51 Å, none of the Mn2–Mn2 pairs at 2.68 Å and none at 2.93 Å", "energy_meV_per_magnetic_atom": 69}, {"order": "spins opposed in none of the Mn1–Mn2 pairs at 2.51 Å, half of the Mn2–Mn2 pairs at 2.68 Å and none at 2.93 Å", "energy_meV_per_magnetic_atom": 79}, {"order": "spins opposed in all of the Mn1–Mn2 pairs at 2.51 Å, half of the Mn2–Mn2 pairs at 2.68 Å and none at 2.93 Å", "energy_meV_per_magnetic_atom": 250}]}, "measured": ["The measured magnetic order is ferromagnetic, on a polycrystal (ElMeligy et al., Journal of Alloys and Compounds, 2021).", "A real order can be non-collinear, or repeat over a longer distance than any of the few arrangements that are calculated.", "Measured: saturation moment per atom 0.7662 μB (polycrystal, 5 K, SQUID magnetometry).", "Measured: saturation moment per atom 0.7664 μB (polycrystal, 5 K, SQUID magnetometry)."], "ground_state": {"method": "r²SCAN", "program": "dft", "energy_above_hull_meV_per_atom": 28}, "notes_on_the_results": {"notes": ["By their coarse meshes of k-points, the list's energies can be several meV off.", "This is the lowest state found from 20 collinear starts. The list's distances and energies, per magnetic atom, are from rougher runs with fewer k-points, on the structure relaxed from parallel spins. With the two compared states relaxed and with the full k-points, the best other state lies 56 meV per magnetic atom higher. The list leaves out further states, from +123 up. The atoms that count as magnetic here are 4/5 of the Mn."]}}